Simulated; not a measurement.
{"material": "amorphous Si₈₂La₁₂Al₆ oxynitride with 48% N", "family": "silicate glasses and oxynitrides", "design": {"base": "Si", "second": "Al", "second_percent": 6, "third": "La", "third_percent": 12, "fourth": null, "fourth_percent": 0, "nitrogen": 48}, "nominal_atomic_percent": {"Al": 2.36, "La": 4.72, "N": 29.1, "O": 31.53, "Si": 32.28}, "method": "One cell of this glass, which learned potentials quenched from the melt and DFT then relaxed. One cell's values scatter about the glass's. Springs kept the hot anions from pairing. So fast a quench leaves more disorder than a real glass has, and the composition may really crystallise or unmix. VASP then calculated the cells in r²SCAN+rVV10 at one k-point, without spin. A cell counts as relaxed if no force is over 0.15 eV/Å. A learned potential proposes how the ions follow a strain or a field, and directions in which it slides are pinned. That can leave one cell's modulus a fifth too high. The moduli are Voigt's averages, an upper bound. Neighbours are counted within 1.32 times the cation's usual distance to its three nearest anions, and their means are over the cations. The mean bond length averages each kind of bond's median. The formation energy is from the elements' crystals and molecules, whose runs had their own cutoff and k-meshes, with no correction. The electrons' responses are plain r²SCAN's. The spectrum is of independent electrons on a finer mesh, with the empty bands raised by HSE06's shift. Tauc's line is fitted where α is 30,000 to 200,000 per cm, and no gap is given where it ends well below the cells' lowest transitions. The index is at 633 nm, from ε∞ in a finite field, with that spectrum's dispersion.", "check_against_measurements": {"summary": "Against measurements on dense films and bulk glasses of oxides and oxynitrides, this method's mean error, and its root-mean-square error in a change, were: density 1% low and 5% (45 cases); Young's modulus 18% low and 21% (29 cases); index 1% high and 3% (34 cases); dielectric constant κ 3% low and 37% (76 cases); Tauc gap 13% low and 23% (31 cases, and 1 with no value). Over amorphous materials of all sorts, they were 1% high and 2% for 50 bond lengths, and 1% high and 13% for 53 coordination numbers. No formation energy or thermal conductivity was compared.", "properties": {"density": {"bar": "met", "least_change_taken_as_resolved": "12%"}, "Young's modulus": {"bar": "missed, with an error in a change of 21% (23% among films), against a bar of 11% and 64% for predicting no change", "least_change_taken_as_resolved": "26%"}, "refractive index": {"bar": "missed, with an error in a change of 4.1% among films, against a bar of 3.5% and 19% for predicting no change", "least_change_taken_as_resolved": "7%"}, "dielectric constant κ": {"bar": "missed, with an error in a change of 37% (45% among films), against a bar of 15% and 90% for predicting no change", "least_change_taken_as_resolved": "45%"}, "Tauc gap": {"bar": "missed, with an error in a change of 23%, against a bar of 9% and 39% for predicting no change", "least_change_taken_as_resolved": "26%"}, "mean bond length": {"bar": "missed, with an error in a change of 2.7% among films, against a bar of 2% and 22% for predicting no change", "least_change_taken_as_resolved": "4%"}, "mean coordination number": {"bar": "missed, with an error in a change of 13% (15% among films), against a bar of 10% and 69% for predicting no change", "least_change_taken_as_resolved": "17%"}}}, "atoms_in_the_cell": {"Al": 2, "La": 5, "N": 29, "O": 33, "Si": 33}, "density_g_per_cm3": 3.294, "mean_coordination": 4.4, "mean_bond_length_angstrom": 1.889, "formation_energy_ev_per_atom": -2.147, "static_dielectric_constant": 9.105, "refractive_index": 1.807, "tauc_gap_ev": 5.692, "electronic_dielectric_constant": 3.207, "hse06_gap_between_levels_at_gamma_ev": 5.148, "failures": ["It gave no elastic constants. They came out unstable, which this method's noise can cause."], "structure_from_the_learned_potential": {"cubic_cell_side_angstrom": 10.975, "positions_angstrom": {"Al": [[7.653, 5.621, 5.758], [0.329, 6.256, 8.53]], "La": [[2.207, 9.265, 7.997], [3.993, 8.159, 1.707], [9.946, 6.5, 3.196], [0.902, 2.11, 5.208], [8.943, 9.368, 9.622]], "N": [[0.271, 8.06, 6.525], [9.807, 0.312, 4.963], [8.138, 5.283, 10.465], [5.318, 4.273, 4.058], [1.768, 3.005, 7.605], [4.389, 7.353, 8.532], [1.713, 8.674, 1.022], [6.212, 5.649, 1.617], [6.501, 8.659, 7.956], [4.806, 8.758, 6.096], [9.92, 2.023, 1.792], [5.948, 6.079, 6.317], [3.313, 4.873, 8.798], [1.19, 0.596, 0.495], [1.746, 7.118, 9.456], [4.785, 9.508, 10.28], [8.272, 10.102, 2.912], [7.117, 10.143, 5.452], [9.841, 4.483, 1.356], [10.774, 4.728, 9.407], [7.253, 2.976, 8.575], [3.883, 6.338, 0.133], [3.025, 2.411, 10.099], [8.052, 1.222, 7.065], [5.465, 4.062, 10.497], [8.333, 7.503, 1.394], [0.087, 10.588, 2.406], [9.397, 9.609, 6.942], [1.142, 5.566, 7.008]], "O": [[0.376, 2.218, 9.792], [2.745, 0.404, 8.083], [3.556, 4.76, 6.091], [7.698, 5.625, 3.964], [3.196, 10.733, 2.014], [5.613, 0.316, 7.381], [7.167, 9.735, 0.464], [4.408, 2.151, 2.522], [0.221, 9.094, 9.75], [2.637, 7.566, 6.052], [10.674, 6.756, 0.172], [5.429, 0.638, 0.89], [8.799, 6.935, 5.901], [6.284, 8.762, 2.85], [8.208, 4.057, 6.236], [6.797, 0.445, 9.587], [0.102, 3.665, 3.646], [0.85, 6.412, 4.34], [7.843, 2.738, 0.137], [3.175, 8.915, 3.737], [9.688, 7.16, 8.415], [6.51, 7.357, 10.363], [10.358, 8.925, 4.316], [1.173, 10.547, 6.051], [4.283, 6.683, 4.319], [9.474, 10.959, 0.035], [7.545, 3.419, 2.615], [5.499, 0.082, 3.48], [1.357, 3.213, 1.167], [4.473, 2.573, 8.19], [2.72, 3.044, 4.197], [3.785, 4.455, 1.938], [10.097, 2.858, 7.494]], "Si": [[10.843, 9.65, 5.794], [1.623, 10.294, 1.55], [6.713, 1.296, 8.183], [7.62, 8.938, 1.814], [3.304, 6.401, 9.541], [6.756, 10.086, 3.796], [7.326, 6.458, 0.494], [2.496, 4.589, 7.311], [5.428, 7.462, 7.145], [2.935, 1.906, 8.42], [4.78, 5.402, 5.24], [7.163, 3.819, 10.091], [4.777, 5.093, 0.805], [5.943, 10.612, 10.743], [3.939, 3.48, 3.26], [6.673, 4.74, 3.054], [9.908, 5.28, 10.77], [5.529, 8.283, 9.433], [10.507, 0.59, 1.065], [8.564, 10.897, 6.076], [1.586, 2.127, 10.92], [8.652, 3.111, 1.467], [0.883, 7.944, 10.714], [4.57, 0.622, 2.251], [1.195, 6.796, 5.838], [3.714, 8.102, 4.947], [0.025, 3.364, 2.085], [0.242, 3.296, 8.604], [5.976, 9.843, 6.714], [9.599, 7.853, 6.949], [8.452, 2.899, 7.301], [9.851, 10.31, 3.543], [4.178, 3.574, 9.504]]}}, "structure_relaxed_by_dft": {"cubic_cell_side_angstrom": 10.957, "positions_angstrom": {"Al": [[7.647, 5.614, 5.745], [0.322, 6.239, 8.516]], "La": [[2.209, 9.233, 7.978], [3.972, 8.1, 1.748], [9.941, 6.475, 3.238], [0.898, 2.088, 5.207], [8.934, 9.373, 9.607]], "N": [[0.275, 8.049, 6.509], [9.801, 0.28, 4.964], [8.125, 5.28, 10.442], [5.308, 4.259, 4.054], [1.767, 2.993, 7.596], [4.377, 7.349, 8.516], [1.727, 8.654, 1.007], [6.201, 5.652, 1.62], [6.491, 8.656, 7.947], [4.8, 8.746, 6.082], [9.908, 2.025, 1.805], [5.945, 6.064, 6.31], [3.316, 4.864, 8.77], [1.203, 0.602, 0.515], [1.743, 7.1, 9.432], [4.758, 9.492, 10.281], [8.259, 10.098, 2.899], [7.104, 10.118, 5.438], [9.818, 4.483, 1.353], [10.765, 4.71, 9.401], [7.229, 2.985, 8.549], [3.879, 6.334, 0.126], [3.029, 2.408, 10.08], [8.02, 1.222, 7.047], [5.457, 4.054, 10.486], [8.339, 7.493, 1.391], [0.102, 10.558, 2.41], [9.373, 9.587, 6.935], [1.125, 5.545, 6.991]], "O": [[0.385, 2.194, 9.775], [2.743, 0.391, 8.082], [3.543, 4.759, 6.07], [7.687, 5.613, 3.953], [3.203, 10.696, 2.015], [5.584, 0.321, 7.349], [7.15, 9.714, 0.451], [4.349, 2.154, 2.495], [0.228, 9.093, 9.73], [2.65, 7.534, 6.064], [10.656, 6.756, 0.152], [5.433, 0.652, 0.895], [8.806, 6.916, 5.876], [6.262, 8.759, 2.833], [8.221, 4.052, 6.212], [6.761, 0.45, 9.563], [0.089, 3.68, 3.65], [0.899, 6.424, 4.313], [7.851, 2.734, 0.117], [3.128, 8.912, 3.755], [9.672, 7.14, 8.401], [6.496, 7.349, 10.352], [10.333, 8.885, 4.296], [1.179, 10.529, 6.035], [4.286, 6.686, 4.304], [9.452, 10.933, 0.071], [7.514, 3.403, 2.601], [5.489, 0.103, 3.483], [1.354, 3.22, 1.167], [4.482, 2.552, 8.172], [2.707, 3.04, 4.205], [3.77, 4.479, 1.951], [10.079, 2.829, 7.492]], "Si": [[10.814, 9.646, 5.777], [1.63, 10.265, 1.546], [6.668, 1.31, 8.16], [7.616, 8.926, 1.805], [3.303, 6.389, 9.516], [6.746, 10.082, 3.786], [7.321, 6.455, 0.496], [2.488, 4.579, 7.291], [5.422, 7.45, 7.139], [2.935, 1.892, 8.408], [4.776, 5.396, 5.232], [7.154, 3.822, 10.068], [4.768, 5.091, 0.806], [5.921, 10.598, 10.726], [3.921, 3.484, 3.26], [6.654, 4.731, 3.045], [9.888, 5.277, 10.753], [5.512, 8.279, 9.427], [10.498, 0.595, 1.08], [8.542, 10.874, 6.072], [1.595, 2.124, 10.909], [8.635, 3.1, 1.464], [0.887, 7.931, 10.689], [4.559, 0.627, 2.246], [1.2, 6.783, 5.832], [3.703, 8.095, 4.95], [0.022, 3.374, 2.087], [0.244, 3.28, 8.593], [5.961, 9.828, 6.701], [9.587, 7.843, 6.937], [8.433, 2.891, 7.285], [9.839, 10.279, 3.532], [4.181, 3.57, 9.483]]}}, "run_times": ["melt and quench on the learned potential PET-MAD-S 1.6 (with VASP's single points, to correct its pressure), 6 runs (99 to 102 atoms): 7,651 to 8,456 s each on 4 vCPUs (AMD EPYC).", "r²SCAN+rVV10 relaxation in VASP, 6 runs (99 to 102 atoms): 342 to 590 s each on 16 vCPUs (AMD EPYC, Intel Xeon).", "r²SCAN response to a field in VASP, 4 runs (99 to 102 atoms): 857 to 1,439 s each on 16 vCPUs (AMD EPYC, Intel Xeon).", "r²SCAN+rVV10 force constants in VASP, 4 runs (99 to 102 atoms): 414 to 796 s each on 16 vCPUs (AMD EPYC, Intel Xeon).", "r²SCAN+rVV10 elastic constants in VASP, 5 runs (99 atoms): 676 to 860 s each on 16 vCPUs (AMD EPYC, Intel Xeon).", "HSE06 levels in VASP, 4 runs (99 to 102 atoms): 95 to 200 s each on 16 vCPUs (AMD EPYC, Intel Xeon).", "r²SCAN optical spectrum in VASP, 4 runs (99 to 102 atoms): 467 to 1,081 s each on 16 vCPUs (AMD EPYC, Intel Xeon).", "r²SCAN+rVV10 elastic constants in VASP, with no result: 805 s on 16 vCPUs (Intel Xeon)."]}